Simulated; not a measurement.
{"series": "Guests making the same hops into vacancies of amorphous ZrB₂, in which only the guest changes", "guest": "Pd", "host": "amorphous ZrB₂", "what": "One Pd atom on a site of Zr, hopping into a vacancy of that site's element beside it. A real glass needn't diffuse by vacancies, which can close up, above all when it's warm.", "method": "Plane-wave PAW DFT in our DFT code, in neutral cells at the host's own lattice, with a Gaussian smearing of 0.1 eV and no vibrational terms. r²SCAN relaxed the atoms to about 0.025 eV/Å, and ran climbing-image elastic bands to 0.06, at the one k-point (¼, ¼, ¼) and without the program's default test that a top has only one unstable direction. Its energies are single points with a search for lower electronic states, on a shifted 2×2×2 mesh, with a smooth cutoff centred on 510 eV, and are extrapolated to no smearing. PBEsol and RPBE have the same structures, scaled to the host's volume in that functional, with no relaxation or search of their own, so a very low barrier can come out negative. They start from r²SCAN's state, or for a foreign guest from V to Ni afresh, with a moment on it.", "search": "The learned potential PET-MAD-S 1.6 tried 24 random vacancies, each with up to three of its nearest like atoms. 23 stayed open at both ends of a hop with a barrier, and each took its easiest such hop. r²SCAN ran 12 of them for the host's own atom, and these are among those that it confirmed. So they aren't a fair sample of all its sites, and probably favour that atom over a guest. A guest starts from that atom's band. The potential also relaxed three bowed paths for it, and r²SCAN ran the lowest that went another way, if that was about as low. Other neighbours' hops, and the vacancy's way back round the guest, weren't tried.", "definitions": "The substitution energy is that of exchanging a host atom for the guest, with both elements as reservoirs. It and the binding count from any lower state to which the host relaxed once its atom was put back (host_settled_by_eV). A vacancy's formation energy is against its own element too. The binding is positive where the guest makes the vacancy cheaper to form. The barrier is the path's top over its start. The activation over the host's own atom is the guest's barrier, less that atom's on the same hop and less the binding. An element's reference is its crystal, relaxed in each functional: face-centred cubic Pd (μB an atom: 0.4 in r²SCAN, 0.2 in PBEsol, 0.4 in RPBE, though the real metal is no magnet); hexagonal close-packed Zr. A rate is (kT/h) exp(−barrier/kT), with that prefactor assumed, for a guest that is already at the start. It ignores the hop back, and so is no rate of diffusion. Neighbours lie within 0.45 Å of the sum of the two covalent radii. Charges and volumes are Bader's, and are null where the program warned of unstable basins at or beside the guest, and for Be, whose charges proved erratic. Moments are Hirshfeld's, and in a host that is otherwise no magnet a small one on the cell alone may be an artefact. atoms_near lists those within 3.6 Å of the guest, by their x, y and z from it in Å. band is at the one k-point, and gives each image's distance of the guest from its start in Å, and its energy in eV. Of the other bands, an unfinished one was usually stopped as too high, so its top is no saddle, and one to no well ends under 0.05 eV below its top. band's_warnings are the program's own codes. estimated_change_at_a_relaxed_volume_eV comes from the pressures and the bulk modulus, and isn't included in any value.", "lab_check": "This sort of host hasn't been checked. In metallic glasses, changes between guests in the main method's mean activation over the host's own atom missed those in measured activation energies of diffusion by 105% of their size.", "known_errors": "Sites differ, and one guest's barriers in one host scatter by a median 60% of their mean. A missed path leaves a barrier too high. Twice as many bowed paths from another seed moved 48 barriers by a mean of 0.000 eV (0.0% of their mean size). Going from the one k-point to the mesh moved 1309 barriers of voids and vacancies by a mean of 0.05 eV (5% of their mean size), and a 3×3×3 mesh then moved 16 voids' barriers by a mean of 0.02 eV (1% of their mean size). VASP's r²SCAN, on the same structures, differed from 23 barriers by a mean of 0.005 eV (0.5% of their mean size). The test of a top's order left 13 voids' barriers unchanged, 12 of them in metallic glasses. Three more, in trial cells of nitrides, gave no comparison, as the repeat found a lower start. No larger cell was tried.", "the_host": {"cells": "3 periodic cells with no surface, chosen from four or five for a low energy and no strong Bragg peak, though so small a cell can be partly ordered or demixed. Learned potentials quenched them from the melt (NEP89, under 1 GPa, at about 9 and 40 K/ps). The learned PET-MAD-S 1.6 annealed each briefly and kept whichever of 600 or more local disturbances, swaps of unlike atoms among them, lowered it, and r²SCAN relaxed it to about zero stress. Such a glass can still settle further, and a deposited film can be more porous, less pure or crystalline.", "atoms_in_a_cell": {"B": 80, "Zr": 40}, "in_r²SCAN_without_spin": {"density_g_cm3": 5.58, "one_cell's_rough_bulk_modulus_GPa": 190, "states_at_the_Fermi_level_per_eV_and_atom": 0.25, "mean_Bader_charges_e": {"B": -0.79, "Zr": 1.57}}}, "over_the_hops": {"on_Zr_sites": {"substitution_energy_eV": {"count": 4, "mean": {"r²SCAN": 1.82, "PBEsol": 1.82, "RPBE": 1.68}, "r²SCAN's_range": [1.15, 2.53], "r²SCAN's_standard_error": 0.3, "methods'_agreement_beyond_0.05_eV": {"on_each_member's_sign": {"agree": 4, "disagree": 0}, "on_each_pair's_order": {"agree": 6, "disagree": 0}}}, "binding_to_the_vacancy_eV": {"count": 4, "mean": {"r²SCAN": 0.26, "PBEsol": 0.27, "RPBE": 0.26}, "r²SCAN's_range": [-0.19, 0.64], "r²SCAN's_standard_error": 0.18, "methods'_agreement_beyond_0.05_eV": {"on_each_member's_sign": {"agree": 4, "disagree": 0}, "on_each_pair's_order": {"agree": 6, "disagree": 0}}}, "barrier_eV": {"count": 4, "mean": {"r²SCAN": 0.73, "PBEsol": 0.83, "RPBE": 0.71}, "r²SCAN's_range": [0.62, 0.92], "r²SCAN's_standard_error": 0.07, "methods'_agreement_beyond_0.05_eV": {"on_each_member's_sign": {"agree": 4, "disagree": 0}, "on_each_pair's_order": {"agree": 5, "disagree": 0, "too_close_to_tell": 1}}}, "activation_over_the_host's_own_atom_eV": {"count": 4, "mean": {"r²SCAN": -0.82, "PBEsol": -0.84, "RPBE": -0.88}, "r²SCAN's_range": [-1.5, 0.26], "r²SCAN's_standard_error": 0.38, "methods'_agreement_beyond_0.05_eV": {"on_each_member's_sign": {"agree": 4, "disagree": 0}, "on_each_pair's_order": {"agree": 6, "disagree": 0}}}}}, "hops": [{"hop": 1, "cell": 1, "between_sites_of": "Zr", "barrier_eV": {"r²SCAN": 0.76, "PBEsol": 0.93, "RPBE": 0.77}, "end_over_start_eV": {"r²SCAN": 0.03, "PBEsol": 0.12, "RPBE": 0.12}, "substitution_energy_eV": {"r²SCAN": 2.06, "PBEsol": 2.07, "RPBE": 1.86}, "binding_to_the_vacancy_eV": {"r²SCAN": 0.64, "PBEsol": 0.66, "RPBE": 0.62}, "activation_over_the_host's_own_atom_eV": {"r²SCAN": -0.96, "PBEsol": -0.94, "RPBE": -0.96}, "barrier_of_the_host's_own_atom_eV": {"r²SCAN": 1.09, "PBEsol": 1.2, "RPBE": 1.11}, "vacancy's_formation_energy_with_no_guest_eV": {"r²SCAN": 4.15, "PBEsol": 4.43, "RPBE": 3.87}, "log10_of_the_hop's_rate_per_s": {"100 °C": {"r²SCAN": 2.6, "PBEsol": 0.4, "RPBE": 2.4, "spread": 2.2}, "400 °C": {"r²SCAN": 7.4, "PBEsol": 6.2, "RPBE": 7.4, "spread": 1.2}}, "in_r²SCAN": {"with_no_vacancy": {"distance_from_the_site_Å": 0.6, "neighbours": {"B": {"count": 5, "shortest_Å": 2.33, "mean_Å": 2.46}, "Zr": {"count": 6, "shortest_Å": 2.73, "mean_Å": 3.09}}, "charge_e": -0.35, "volume_Å³": 17.9, "moment_μB": 0.0}, "at_the_start": {"neighbours": {"B": {"count": 6, "shortest_Å": 2.24, "mean_Å": 2.45}, "Zr": {"count": 5, "shortest_Å": 2.88, "mean_Å": 3.14}}, "charge_e": -0.24, "volume_Å³": 18.7, "moment_μB": 0.0, "atoms_near": "B 1.76 0.36 -1.34; B -1.21 -0.77 -1.79; B -1.76 1.62 0.13; B 0.95 0.70 2.28; B 2.26 -1.15 -0.56; B -0.52 -2.29 -1.16; B 1.20 -2.51 -0.65; Zr 0.03 2.68 1.05; B -2.24 -1.74 -0.84; Zr 1.39 -1.82 1.97; Zr 2.86 0.97 0.72; Zr 0.98 -1.24 -2.83; B -2.23 1.76 1.82; B 2.41 1.88 -1.51; Zr -3.39 -0.06 0.50; B 0.02 -3.44 0.22; B -2.82 1.74 -1.10; B -1.53 3.03 -0.84; B 0.39 -0.33 3.52"}, "at_the_top": {"neighbours": {"B": {"count": 4, "shortest_Å": 2.04, "mean_Å": 2.29}, "Zr": {"count": 3, "shortest_Å": 2.85, "mean_Å": 3.08}}, "charge_e": -0.2, "volume_Å³": 19.2, "moment_μB": 0.0, "atoms_near": "B -0.82 -1.43 -1.20; B -1.49 1.30 0.96; B 2.14 -0.19 -0.62; B -1.03 2.46 -0.21; B -2.37 1.20 -0.39; Zr 0.49 2.17 1.78; B -0.10 -2.85 -0.47; B -1.83 -2.36 -0.13; B -0.89 -0.79 -2.83; Zr 1.40 -1.79 -2.14; B 2.68 -1.70 0.16; B 2.31 0.50 -2.22; B 2.85 1.33 -0.81; Zr -2.97 -0.60 1.21; B 0.62 3.27 -0.34; B 1.42 0.21 3.05; B -1.84 1.28 2.59; B 1.63 -3.06 0.03; B 2.30 2.68 0.12"}, "moving_most_across_the_top": "the guest", "at_the_end": {"neighbours": {"B": {"count": 8, "shortest_Å": 2.13, "mean_Å": 2.39}, "Zr": {"count": 6, "shortest_Å": 2.93, "mean_Å": 3.18}}, "charge_e": -0.27, "volume_Å³": 16.1, "moment_μB": 0.0}, "jump_Å": 2.52, "neighbours_left_behind": 7, "other_atoms_that_moved_over_1_Å": [], "band": [[0.0, 0.0], [0.4, 0.34], [1.0], [1.6, 0.47], [2.1, 0.25], [2.4, 0.09], [2.5, 0.03]], "moved_with_spin": false, "rise_in_the_cell's_pressure_from_start_to_top_GPa": 0.59, "estimated_change_at_a_relaxed_volume_eV": {"barrier": 0.02}}}, {"hop": 2, "cell": 1, "between_sites_of": "Zr", "doubts": ["At the start, the guest lies over 1 Å from its place in the hop of the host's own atom."], "barrier_eV": {"r²SCAN": 0.62, "PBEsol": 0.58, "RPBE": 0.56}, "end_over_start_eV": {"r²SCAN": 0.3, "PBEsol": 0.39, "RPBE": 0.31}, "substitution_energy_eV": {"r²SCAN": 2.53, "PBEsol": 2.71, "RPBE": 2.39}, "binding_to_the_vacancy_eV": {"r²SCAN": 0.42, "PBEsol": 0.44, "RPBE": 0.39}, "activation_over_the_host's_own_atom_eV": {"r²SCAN": -1.5, "PBEsol": -1.81, "RPBE": -1.55}, "barrier_of_the_host's_own_atom_eV": {"r²SCAN": 1.7, "PBEsol": 1.94, "RPBE": 1.72}, "vacancy's_formation_energy_with_no_guest_eV": {"r²SCAN": 3.8, "PBEsol": 4.2, "RPBE": 3.57}, "log10_of_the_hop's_rate_per_s": {"100 °C": {"r²SCAN": 4.6, "PBEsol": 5.1, "RPBE": 5.3, "spread": 0.7}, "400 °C": {"r²SCAN": 8.5, "PBEsol": 8.8, "RPBE": 8.9, "spread": 0.4}}, "in_r²SCAN": {"with_no_vacancy": {"distance_from_the_site_Å": 0.8, "neighbours": {"B": {"count": 4, "shortest_Å": 2.21, "mean_Å": 2.37}, "Zr": {"count": 5, "shortest_Å": 2.9, "mean_Å": 3.01}}, "charge_e": -0.43, "volume_Å³": 18.2, "moment_μB": 0.0}, "at_the_start": {"neighbours": {"B": {"count": 4, "shortest_Å": 2.18, "mean_Å": 2.22}, "Zr": {"count": 5, "shortest_Å": 2.94, "mean_Å": 3.21}}, "charge_e": -0.39, "volume_Å³": 19.6, "moment_μB": 0.0, "atoms_near": "B -0.29 -1.29 1.73; B 1.40 -1.62 -0.55; B 0.77 1.83 0.98; B -0.45 -2.21 0.22; B -0.81 0.06 2.56; Zr 0.79 2.55 -1.23; B 1.01 -1.76 -2.19; B 0.02 1.82 2.39; Zr -0.16 0.12 -3.14; Zr 2.66 0.15 -1.71; B -2.50 0.46 -2.09; Zr -2.06 -1.98 -1.67; B 0.36 -3.10 -1.16; B -2.51 0.70 2.17; B -1.61 2.02 -2.27; B -0.67 -2.88 1.83; B 2.25 2.55 0.78; B 3.11 -1.59 -0.02; Zr -2.87 -1.61 1.22; B -3.49 -0.04 -0.65"}, "at_the_top": {"neighbours": {"B": {"count": 6, "shortest_Å": 2.27, "mean_Å": 2.43}, "Zr": {"count": 5, "shortest_Å": 2.87, "mean_Å": 3.28}}, "charge_e": -0.16, "volume_Å³": 18.5, "moment_μB": 0.0, "atoms_near": "B -0.53 -1.59 -1.53; B 1.21 -1.64 -1.04; B 1.77 -1.55 0.73; B -1.27 2.15 0.13; B -2.12 -1.21 0.55; B 0.31 2.51 -0.17; B -0.21 2.20 1.56; B -1.94 1.54 1.42; Zr 0.78 0.16 -2.75; B 1.40 2.28 -1.42; B 0.86 -1.91 2.35; B -2.75 -0.09 1.64; Zr 3.13 0.37 -0.69; Zr -0.23 -3.22 0.22; B -2.43 -2.23 -0.76; Zr -1.18 2.51 -2.15; Zr 2.43 0.04 2.61"}, "moving_most_across_the_top": "the guest", "at_the_end": {"neighbours": {"B": {"count": 6, "shortest_Å": 2.23, "mean_Å": 2.4}, "Zr": {"count": 5, "shortest_Å": 2.71, "mean_Å": 3.11}}, "charge_e": -0.39, "volume_Å³": 19.1, "moment_μB": 0.0}, "jump_Å": 2.84, "neighbours_left_behind": 6, "other_atoms_that_moved_over_1_Å": [], "band": [[0.0, 0.0], [0.3, 0.11], [0.8, 0.42], [1.3, 0.59], [1.8, 0.58], [2.2, 0.6], [2.5, 0.43], [2.8, 0.3]], "moved_with_spin": false, "rise_in_the_cell's_pressure_from_start_to_top_GPa": -0.06, "estimated_change_at_a_relaxed_volume_eV": {"barrier": 0.0}}}, {"hop": 3, "cell": 2, "between_sites_of": "Zr", "doubts": ["Some of these results are doubtful; see the notes after them."], "barrier_eV": {"r²SCAN": 0.64, "PBEsol": 0.83, "RPBE": 0.65}, "end_over_start_eV": {"r²SCAN": 0.62, "PBEsol": 0.8, "RPBE": 0.64}, "substitution_energy_eV": {"r²SCAN": 1.54, "PBEsol": 1.44, "RPBE": 1.43}, "binding_to_the_vacancy_eV": {"r²SCAN": 0.17, "PBEsol": 0.19, "RPBE": 0.19}, "activation_over_the_host's_own_atom_eV": {"r²SCAN": -1.08, "PBEsol": -1.07, "RPBE": -1.12}, "barrier_of_the_host's_own_atom_eV": {"r²SCAN": 1.54, "PBEsol": 1.71, "RPBE": 1.58}, "vacancy's_formation_energy_with_no_guest_eV": {"r²SCAN": 5.12, "PBEsol": 5.4, "RPBE": 4.78}, "log10_of_the_hop's_rate_per_s": {"100 °C": {"r²SCAN": 4.3, "PBEsol": 1.7, "RPBE": 4.2, "spread": 2.6}, "400 °C": {"r²SCAN": 8.4, "PBEsol": 7.0, "RPBE": 8.3, "spread": 1.4}}, "in_r²SCAN": {"with_no_vacancy": {"distance_from_the_site_Å": 0.6, "neighbours": {"B": {"count": 6, "shortest_Å": 2.2, "mean_Å": 2.33}, "Zr": {"count": 6, "shortest_Å": 2.88, "mean_Å": 3.1}}, "charge_e": -0.37, "volume_Å³": 16.5, "moment_μB": 0.0}, "at_the_start": {"neighbours": {"B": {"count": 7, "shortest_Å": 2.19, "mean_Å": 2.36}, "Zr": {"count": 4, "shortest_Å": 2.92, "mean_Å": 3.03}}, "charge_e": -0.27, "volume_Å³": 17.2, "moment_μB": 0.0, "atoms_near": "B -0.12 -2.16 -0.30; B 1.80 -0.15 -1.25; B -1.04 -1.63 1.13; B 1.00 1.32 -1.72; B 1.08 0.50 2.08; B -2.30 -0.49 0.60; B 0.23 1.92 1.82; Zr -0.14 -1.18 -2.66; Zr -1.27 0.24 2.71; Zr 2.65 1.48 0.49; Zr -2.60 1.24 -1.19; B -1.28 2.52 1.33; B -0.16 2.60 -1.72; B -0.93 3.07 -0.27"}, "at_the_top": {"neighbours": {"B": {"count": 4, "shortest_Å": 2.07, "mean_Å": 2.13}, "Zr": {"count": 3, "shortest_Å": 2.9, "mean_Å": 3.03}}, "charge_e": -0.23, "volume_Å³": 18.8, "moment_μB": 0.0, "atoms_near": "B -0.89 -1.69 -0.79; B 1.19 0.44 -1.69; B 0.49 1.12 1.73; B -1.78 -1.12 0.67; Zr 2.05 2.05 0.10; B 0.37 1.87 -2.21; B -0.40 2.53 1.47; Zr -1.92 0.77 2.20; B -3.03 -0.01 0.18; B 2.88 0.05 -1.24; B 2.14 0.65 2.20; Zr -0.77 -0.58 -3.01; B 0.43 -2.95 -1.19; B -1.52 -1.69 2.35"}, "moving_most_across_the_top": "the guest", "at_the_end": {"neighbours": {"B": {"count": 5, "shortest_Å": 2.08, "mean_Å": 2.26}, "Zr": {"count": 5, "shortest_Å": 3.03, "mean_Å": 3.32}}, "charge_e": -0.14, "volume_Å³": 17.8, "moment_μB": 0.0}, "jump_Å": 2.32, "neighbours_left_behind": 7, "other_atoms_that_moved_over_1_Å": [], "band": [[0.0, 0.0], [0.4, 0.3], [0.9, 0.59], [1.4, 0.46], [1.7, 0.44], [2.0, 0.52], [2.3, 0.5]], "band's_warnings": ["neb_end_point"], "moved_with_spin": false, "rise_in_the_cell's_pressure_from_start_to_top_GPa": 0.55, "estimated_change_at_a_relaxed_volume_eV": {"barrier": 0.03}}, "notes_on_the_results": {"doubts": ["The end lies under 0.05 eV below the top, on the band or in the single points, so the guest may fall straight back."]}}, {"hop": 4, "cell": 3, "between_sites_of": "Zr", "doubts": ["Some of these results are doubtful; see the notes after them."], "barrier_eV": {"r²SCAN": 0.92, "PBEsol": 1.0, "RPBE": 0.88}, "end_over_start_eV": {"r²SCAN": 0.09, "PBEsol": 0.13, "RPBE": 0.06}, "substitution_energy_eV": {"r²SCAN": 1.15, "PBEsol": 1.07, "RPBE": 1.05}, "binding_to_the_vacancy_eV": {"r²SCAN": -0.19, "PBEsol": -0.2, "RPBE": -0.15}, "activation_over_the_host's_own_atom_eV": {"r²SCAN": 0.26, "PBEsol": 0.46, "RPBE": 0.11}, "barrier_of_the_host's_own_atom_eV": {"r²SCAN": 0.85, "PBEsol": 0.74, "RPBE": 0.92}, "vacancy's_formation_energy_with_no_guest_eV": {"r²SCAN": 3.72, "PBEsol": 4.1, "RPBE": 3.45}, "log10_of_the_hop's_rate_per_s": {"100 °C": {"r²SCAN": 0.5, "PBEsol": -0.6, "RPBE": 1.0, "spread": 1.6}, "400 °C": {"r²SCAN": 6.3, "PBEsol": 5.7, "RPBE": 6.6, "spread": 0.9}}, "in_r²SCAN": {"with_no_vacancy": {"distance_from_the_site_Å": 0.5, "neighbours": {"B": {"count": 6, "shortest_Å": 2.15, "mean_Å": 2.31}, "Zr": {"count": 6, "shortest_Å": 2.93, "mean_Å": 3.14}}, "charge_e": -0.39, "volume_Å³": 17.1, "moment_μB": 0.0}, "at_the_start": {"neighbours": {"B": {"count": 7, "shortest_Å": 2.16, "mean_Å": 2.36}, "Zr": {"count": 5, "shortest_Å": 2.89, "mean_Å": 3.17}}, "charge_e": -0.2, "volume_Å³": 18.8, "moment_μB": 0.0, "atoms_near": "B -0.19 -0.08 2.15; B 1.45 0.27 -1.62; B 0.06 -0.69 -2.17; B -1.66 0.58 1.50; B -1.58 -0.08 -1.86; B 2.51 0.36 -0.32; B 0.63 -1.77 1.79; B -0.19 -2.75 0.72; Zr 1.71 -2.16 -0.88; Zr -0.23 1.91 -2.42; B -3.06 -0.32 0.88; Zr -2.67 1.84 -0.38; Zr -1.38 -2.63 -1.40; Zr 2.50 -0.08 2.15; B -1.87 2.28 1.91"}, "at_the_top": {"neighbours": {"B": {"count": 5, "shortest_Å": 2.24, "mean_Å": 2.44}, "Zr": {"count": 3, "shortest_Å": 2.99, "mean_Å": 3.1}}, "charge_e": -0.08, "volume_Å³": 20.5, "moment_μB": 0.0, "atoms_near": "B -1.79 -0.85 1.04; B -0.27 -1.52 1.63; B 1.19 -1.06 -1.96; B -1.97 0.86 1.42; B 2.30 -0.97 -0.71; B -1.63 2.34 0.36; Zr -0.42 0.59 -2.90; Zr -2.89 0.47 -0.89; B -0.16 -2.01 -2.54; B -1.60 2.39 -1.54; Zr 2.35 -1.47 1.72; B -1.81 -1.45 -2.40; B 3.35 0.10 0.15; B 0.52 -3.18 1.34; B 0.30 -1.43 3.17; B 1.05 2.69 -2.12"}, "moving_most_across_the_top": "the guest", "at_the_end": {"neighbours": {"B": {"count": 6, "shortest_Å": 2.17, "mean_Å": 2.32}, "Zr": {"count": 5, "shortest_Å": 2.86, "mean_Å": 3.12}}, "charge_e": -0.33, "volume_Å³": 19.8, "moment_μB": 0.0}, "jump_Å": 4.12, "neighbours_left_behind": 12, "other_atoms_that_moved_over_1_Å": [], "band": [[0.0, 0.0], [0.5, 0.17], [1.0, 0.7], [1.4, 0.95], [1.8, 0.82], [2.2, 0.72], [2.6, 0.8], [2.9, 0.76], [3.5, 0.65], [3.8, 0.35], [4.1, 0.12]], "other_bands'_tops_eV": ["0.95"], "moved_with_spin": false, "rise_in_the_cell's_pressure_from_start_to_top_GPa": -0.52, "estimated_change_at_a_relaxed_volume_eV": {"barrier": -0.01}}, "notes_on_the_results": {"doubts": ["At the end, the guest lies over 1 Å from its place in the hop of the host's own atom."]}}], "run_times": ["r²SCAN relaxations and elastic bands in our DFT code, for a hop into a vacancy, 4 runs (119 atoms): 21 to 36 s each on one H200.", "searches for lower electronic states, and single points in r²SCAN, PBEsol and RPBE, in our DFT code, 5 runs (119 to 120 atoms): 20 to 60 s each on one H200.", "a search for paths on the learned potential PET-MAD-S 1.6, 4 runs (119 atoms): 568 to 796 s each on 4 vCPUs (AMD EPYC, Intel Xeon).", "r²SCAN relaxations and elastic bands in our DFT code, for a hop into a vacancy, 4 runs (119 atoms): 26 to 36 s each on one H100.", "searches for lower electronic states, and single points in r²SCAN, PBEsol and RPBE, in our DFT code, 10 runs (119 to 120 atoms): 23 to 62 s each on one H100.", "r²SCAN relaxations in our DFT code, of a guest on the host's site, 4 runs (120 atoms): 99 to 137 s each on 8 vCPUs (AMD EPYC 9755).", "r²SCAN relaxation of an element's crystal in our DFT code, 2 runs (1 to 2 atoms): 9 to 12 s each on 8 vCPUs (AMD EPYC).", "PBEsol relaxation of an element's crystal in our DFT code, 2 runs (1 to 2 atoms): 8 to 9 s each on 8 vCPUs (AMD EPYC).", "RPBE relaxation of an element's crystal in our DFT code, 2 runs (1 to 2 atoms): 8 to 9 s each on 8 vCPUs (AMD EPYC)."]}